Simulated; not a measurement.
{"material": "amorphous Y₀.₆Dy₀.₄O₁.₅ on 4H-SiC", "family": "amorphous insulators on GaN and silicon carbide", "design": {"channel": "4H-SiC", "host": "Y", "guest": "Dy", "share": 0.4, "nitrogen": 0}, "what": "one periodic stack of partly crystallised Y₀.₆Dy₀.₄O₁.₅ and 4H-SiC(0001), with two interfaces", "formula": "Dy15Y23C120H24O69Si120", "method": "Quenched from the melt with the learned potential PET-MAD, and partly relaxed in r²SCAN (our DFT code) with the channel's inner planes held. The barriers use this stack's line-up, HSE06 edges for the channel, and dielectric-dependent PBE0 edges for the vibrating glass. The channel is two mirrored halves, whose backs are capped with hydrogen and face each other across a gap.", "check_against_measurements": {"summary": "Barriers for holes were compared with 18 photoemission values from three groups, mostly of simple oxides on GaN. A change of insulator within one group's values was 0.63 eV off, against 1.03 eV for predicting no change, but among the metal oxides alone it was hardly better than predicting no change. Barriers for electrons failed the same check (1.6 eV off, no better than no change), and oxynitrides, the interface's own dipole and the other properties are unchecked.", "properties": {"barrier for holes": {"bar": "missed, with an error in a change of 0.63 eV, where 0.5 was allowed and predicting no change gives 1.03", "least_change_taken_as_resolved": "0.65 eV"}}, "failed": {"barrier for electrons": "an error in a change of 1.63 eV, against a bar of 0.50 and 1.60 for predicting no change"}}, "known_limit": "Against 12 measured cases on GaN and SiC, ten of this method's conduction edges were within about 0.8 eV, as often high as low. MgO's was about 3 eV too low, and that of an oxide of Al and Ti 1.5 eV too high. So a change in the barrier for electrons between insulators was no better than predicting none. Where our DFT code holds a lanthanide's 4f shell in the core, it uses pslibrary's PAW files with an added f projector. That projector was set by agreement with VASP, so a repeat in VASP isn't wholly independent.", "caveats": ["The learned potential treated Dy as Y. DFT has Dy with its 4f shell in the core, so the edges leave out any 4f levels.", "By our own rule, a cell is partly crystallised if its cations' strongest Bragg peak is over half a perfect crystal's. Glassy ones have 0.15 to 0.4 of it, and some lie between.", "The hybrid's gaps of these glasses can miss those of real films by about 2 eV either way. Silica's is 9.9 eV against a measured 8.9 (Afanas'ev and Stesmans, 2000), and MgO's barriers on GaN are 2.3 eV for holes and 0.1 for electrons, against a measured 1.2 and 2.8 (Supardan and colleagues, 2019)."], "caution": "Some of these results are doubtful; see the notes after them.", "quench_ps": 13.8, "partly_crystallised": true, "strongest_bragg_peak_of_the_cations": 0.86, "barriers_ev": {"electrons": -0.339, "holes": 2.701}, "r2scan_gap_at_one_k_point_ev": 2.069, "largest_force_left_ev_angstrom": 0.088, "structure_from_learned_potential": {"lattice_angstrom": [[9.228, 5.328, 0.0], [-9.228, 5.328, 0.0], [0.0, 0.0, 45.223]], "sites_fractional": [["Si", 0.9954, 0.5011, 0.6064], ["Si", 0.1647, 0.8352, 0.6066], ["Si", 0.0014, 0.0028, 0.6051], ["Si", 0.1647, 0.3324, 0.6067], ["Si", 0.3315, 0.6683, 0.6063], ["Si", 0.3349, 0.1712, 0.6066], ["Si", 0.5026, 0.5017, 0.6056], ["Si", 0.6634, 0.8295, 0.6057], ["Si", 0.4995, 0.9997, 0.6052], ["Si", 0.6658, 0.3312, 0.6071], ["Si", 0.8317, 0.6715, 0.6049], ["Si", 0.8321, 0.1643, 0.6072], ["C", 0.1646, 0.6674, 0.5928], ["C", 0.3324, 0.0018, 0.5928], ["C", 0.1679, 0.1691, 0.5919], ["C", 0.3325, 0.5007, 0.5932], ["C", 0.4982, 0.8323, 0.5919], ["C", 0.5017, 0.3345, 0.5924], ["C", 0.6647, 0.6669, 0.5908], ["C", 0.8314, 0.9987, 0.5925], ["C", 0.6675, 0.1667, 0.5924], ["C", 0.83, 0.5005, 0.5926], ["C", 0.0012, 0.8361, 0.5916], ["C", 0.9978, 0.3335, 0.5931], ["Si", 0.1663, 0.6668, 0.5506], ["Si", 0.3328, 0.0004, 0.5507], ["Si", 0.1671, 0.1672, 0.5503], ["Si", 0.333, 0.5001, 0.5508], ["Si", 0.4996, 0.8329, 0.5502], ["Si", 0.5005, 0.3335, 0.5505], ["Si", 0.6662, 0.6666, 0.5498], ["Si", 0.8327, 0.9998, 0.5505], ["Si", 0.6671, 0.167, 0.5506], ["Si", 0.8324, 0.4997, 0.5506], ["Si", 0.0006, 0.834, 0.5501], ["Si", 0.9994, 0.3332, 0.5508], ["C", 0.1667, 0.5, 0.5365], ["C", 0.3333, 0.8333, 0.5365], ["C", 0.1667, 1.0, 0.5365], ["C", 0.3333, 0.3333, 0.5365], ["C", 0.5, 0.6667, 0.5365], ["C", 0.5, 0.1667, 0.5365], ["C", 0.6667, 0.5, 0.5365], ["C", 0.8333, 0.8333, 0.5365], ["C", 0.6667, 1.0, 0.5365], ["C", 0.8333, 0.3333, 0.5365], ["C", 0.0, 0.6667, 0.5365], ["C", 0.0, 0.1667, 0.5365], ["Si", 0.1667, 0.5, 0.4946], ["Si", 0.3333, 0.8333, 0.4946], ["Si", 0.1667, 1.0, 0.4946], ["Si", 0.3333, 0.3333, 0.4946], ["Si", 0.5, 0.6667, 0.4946], ["Si", 0.5, 0.1667, 0.4946], ["Si", 0.6667, 0.5, 0.4946], ["Si", 0.8333, 0.8333, 0.4946], ["Si", 0.6667, 1.0, 0.4946], ["Si", 0.8333, 0.3333, 0.4946], ["Si", 0.0, 0.6667, 0.4946], ["Si", 0.0, 0.1667, 0.4946], ["C", 0.1667, 0.6667, 0.4807], ["C", 0.3333, 0.0, 0.4807], ["C", 0.1667, 0.1667, 0.4807], ["C", 0.3333, 0.5, 0.4807], ["C", 0.5, 0.8333, 0.4807], ["C", 0.5, 0.3333, 0.4807], ["C", 0.6667, 0.6667, 0.4807], ["C", 0.8333, 0.0, 0.4807], ["C", 0.6667, 0.1667, 0.4807], ["C", 0.8333, 0.5, 0.4807], ["C", 0.0, 0.8333, 0.4807], ["C", 0.0, 0.3333, 0.4807], ["Si", 0.1667, 0.6667, 0.4389], ["Si", 0.3333, 0.0, 0.4389], ["Si", 0.1667, 0.1667, 0.4389], ["Si", 0.3333, 0.5, 0.4389], ["Si", 0.5, 0.8333, 0.4389], ["Si", 0.5, 0.3333, 0.4389], ["Si", 0.6667, 0.6667, 0.4389], ["Si", 0.8333, 0.0, 0.4389], ["Si", 0.6667, 0.1667, 0.4389], ["Si", 0.8333, 0.5, 0.4389], ["Si", 0.0, 0.8333, 0.4389], ["Si", 0.0, 0.3333, 0.4389], ["C", 1.0, 0.5, 0.4252], ["C", 0.1667, 0.8333, 0.4252], ["C", 0.0, 0.0, 0.4252], ["C", 0.1667, 0.3333, 0.4252], ["C", 0.3333, 0.6667, 0.4252], ["C", 0.3333, 0.1667, 0.4252], ["C", 0.5, 0.5, 0.4252], ["C", 0.6667, 0.8333, 0.4252], ["C", 0.5, 1.0, 0.4252], ["C", 0.6667, 0.3333, 0.4252], ["C", 0.8333, 0.6667, 0.4252], ["C", 0.8333, 0.1667, 0.4252], ["Si", 1.0, 0.5, 0.3833], ["Si", 0.1667, 0.8333, 0.3833], ["Si", 0.0, 0.0, 0.3833], ["Si", 0.1667, 0.3333, 0.3833], ["Si", 0.3333, 0.6667, 0.3833], ["Si", 0.3333, 0.1667, 0.3833], ["Si", 0.5, 0.5, 0.3833], ["Si", 0.6667, 0.8333, 0.3833], ["Si", 0.5, 1.0, 0.3833], ["Si", 0.6667, 0.3333, 0.3833], ["Si", 0.8333, 0.6667, 0.3833], ["Si", 0.8333, 0.1667, 0.3833], ["C", 0.1667, 0.6667, 0.3693], ["C", 0.3333, 0.0, 0.3693], ["C", 0.1667, 0.1667, 0.3693], ["C", 0.3333, 0.5, 0.3693], ["C", 0.5, 0.8333, 0.3693], ["C", 0.5, 0.3333, 0.3693], ["C", 0.6667, 0.6667, 0.3693], ["C", 0.8333, 0.0, 0.3693], ["C", 0.6667, 0.1667, 0.3693], ["C", 0.8333, 0.5, 0.3693], ["C", 0.0, 0.8333, 0.3693], ["C", 0.0, 0.3333, 0.3693], ["H", 0.1667, 0.6667, 0.3457], ["H", 0.3333, 0.0, 0.3457], ["H", 0.1667, 0.1667, 0.3457], ["H", 0.3333, 0.5, 0.3457], ["H", 0.5, 0.8333, 0.3457], ["H", 0.5, 0.3333, 0.3457], ["H", 0.6667, 0.6667, 0.3457], ["H", 0.8333, 0.0, 0.3457], ["H", 0.6667, 0.1667, 0.3457], ["H", 0.8333, 0.5, 0.3457], ["H", 0.0, 0.8333, 0.3457], ["H", 0.0, 0.3333, 0.3457], ["Si", 0.001, 0.5031, 0.9995], ["Si", 0.1653, 0.8351, 0.9999], ["Si", 0.0019, 0.0015, 0.0006], ["Si", 0.1687, 0.3345, 0.9983], ["Si", 0.3314, 0.6702, 0.9995], ["Si", 0.3374, 0.1706, 0.9988], ["Si", 0.5016, 0.5032, 0.0001], ["Si", 0.6628, 0.833, 0.9999], ["Si", 0.502, 0.0028, 0.0001], ["Si", 0.6694, 0.3343, 0.9989], ["Si", 0.8333, 0.6704, 0.0004], ["Si", 0.8387, 0.1708, 0.9983], ["C", 0.166, 0.6687, 0.0139], ["C", 0.3342, 0.0025, 0.0132], ["C", 0.1697, 0.1695, 0.0134], ["C", 0.3332, 0.5024, 0.0129], ["C", 0.4983, 0.8347, 0.014], ["C", 0.503, 0.3359, 0.0133], ["C", 0.6663, 0.6688, 0.0143], ["C", 0.833, 0.0015, 0.013], ["C", 0.6705, 0.1688, 0.0132], ["C", 0.8338, 0.5018, 0.0133], ["C", 0.0005, 0.8352, 0.0146], ["C", 0.003, 0.3362, 0.013], ["Si", 0.1665, 0.6669, 0.0556], ["Si", 0.3334, 0.0006, 0.0553], ["Si", 0.1675, 0.1675, 0.0553], ["Si", 0.3329, 0.5003, 0.0552], ["Si", 0.4995, 0.8334, 0.0556], ["Si", 0.5006, 0.3336, 0.0553], ["Si", 0.6665, 0.667, 0.0558], ["Si", 0.833, 0.0004, 0.0552], ["Si", 0.6677, 0.1672, 0.0552], ["Si", 0.8332, 0.5001, 0.0553], ["Si", 0.0002, 0.8336, 0.0559], ["Si", 0.0006, 0.3337, 0.0551], ["C", 0.1667, 0.5, 0.0695], ["C", 0.3333, 0.8333, 0.0695], ["C", 0.1667, 1.0, 0.0695], ["C", 0.3333, 0.3333, 0.0695], ["C", 0.5, 0.6667, 0.0695], ["C", 0.5, 0.1667, 0.0695], ["C", 0.6667, 0.5, 0.0695], ["C", 0.8333, 0.8333, 0.0695], ["C", 0.6667, 1.0, 0.0695], ["C", 0.8333, 0.3333, 0.0695], ["C", 0.0, 0.6667, 0.0695], ["C", 0.0, 0.1667, 0.0695], ["Si", 0.1667, 0.5, 0.1114], ["Si", 0.3333, 0.8333, 0.1114], ["Si", 0.1667, 1.0, 0.1114], ["Si", 0.3333, 0.3333, 0.1114], ["Si", 0.5, 0.6667, 0.1114], ["Si", 0.5, 0.1667, 0.1114], ["Si", 0.6667, 0.5, 0.1114], ["Si", 0.8333, 0.8333, 0.1114], ["Si", 0.6667, 1.0, 0.1114], ["Si", 0.8333, 0.3333, 0.1114], ["Si", 0.0, 0.6667, 0.1114], ["Si", 0.0, 0.1667, 0.1114], ["C", 0.1667, 0.6667, 0.1253], ["C", 0.3333, 0.0, 0.1253], ["C", 0.1667, 0.1667, 0.1253], ["C", 0.3333, 0.5, 0.1253], ["C", 0.5, 0.8333, 0.1253], ["C", 0.5, 0.3333, 0.1253], ["C", 0.6667, 0.6667, 0.1253], ["C", 0.8333, 0.0, 0.1253], ["C", 0.6667, 0.1667, 0.1253], ["C", 0.8333, 0.5, 0.1253], ["C", 0.0, 0.8333, 0.1253], ["C", 0.0, 0.3333, 0.1253], ["Si", 0.1667, 0.6667, 0.167], ["Si", 0.3333, 0.0, 0.167], ["Si", 0.1667, 0.1667, 0.167], ["Si", 0.3333, 0.5, 0.167], ["Si", 0.5, 0.8333, 0.167], ["Si", 0.5, 0.3333, 0.167], ["Si", 0.6667, 0.6667, 0.167], ["Si", 0.8333, 0.0, 0.167], ["Si", 0.6667, 0.1667, 0.167], ["Si", 0.8333, 0.5, 0.167], ["Si", 0.0, 0.8333, 0.167], ["Si", 0.0, 0.3333, 0.167], ["C", 1.0, 0.5, 0.1808], ["C", 0.1667, 0.8333, 0.1808], ["C", 0.0, 0.0, 0.1808], ["C", 0.1667, 0.3333, 0.1808], ["C", 0.3333, 0.6667, 0.1808], ["C", 0.3333, 0.1667, 0.1808], ["C", 0.5, 0.5, 0.1808], ["C", 0.6667, 0.8333, 0.1808], ["C", 0.5, 1.0, 0.1808], ["C", 0.6667, 0.3333, 0.1808], ["C", 0.8333, 0.6667, 0.1808], ["C", 0.8333, 0.1667, 0.1808], ["Si", 1.0, 0.5, 0.2227], ["Si", 0.1667, 0.8333, 0.2227], ["Si", 0.0, 0.0, 0.2227], ["Si", 0.1667, 0.3333, 0.2227], ["Si", 0.3333, 0.6667, 0.2227], ["Si", 0.3333, 0.1667, 0.2227], ["Si", 0.5, 0.5, 0.2227], ["Si", 0.6667, 0.8333, 0.2227], ["Si", 0.5, 1.0, 0.2227], ["Si", 0.6667, 0.3333, 0.2227], ["Si", 0.8333, 0.6667, 0.2227], ["Si", 0.8333, 0.1667, 0.2227], ["C", 0.1667, 0.6667, 0.2367], ["C", 0.3333, 0.0, 0.2367], ["C", 0.1667, 0.1667, 0.2367], ["C", 0.3333, 0.5, 0.2367], ["C", 0.5, 0.8333, 0.2367], ["C", 0.5, 0.3333, 0.2367], ["C", 0.6667, 0.6667, 0.2367], ["C", 0.8333, 0.0, 0.2367], ["C", 0.6667, 0.1667, 0.2367], ["C", 0.8333, 0.5, 0.2367], ["C", 0.0, 0.8333, 0.2367], ["C", 0.0, 0.3333, 0.2367], ["H", 0.1667, 0.6667, 0.2603], ["H", 0.3333, 0.0, 0.2603], ["H", 0.1667, 0.1667, 0.2603], ["H", 0.3333, 0.5, 0.2603], ["H", 0.5, 0.8333, 0.2603], ["H", 0.5, 0.3333, 0.2603], ["H", 0.6667, 0.6667, 0.2603], ["H", 0.8333, 0.0, 0.2603], ["H", 0.6667, 0.1667, 0.2603], ["H", 0.8333, 0.5, 0.2603], ["H", 0.0, 0.8333, 0.2603], ["H", 0.0, 0.3333, 0.2603], ["O", 0.1671, 0.3286, 0.9617], ["Dy", 0.473, 0.644, 0.6718], ["O", 0.8262, 0.6774, 0.9052], ["Y", 0.5225, 0.36, 0.932], ["O", 0.3386, 0.1874, 0.6427], ["O", 0.4182, 0.633, 0.74], ["O", 0.339, 0.4002, 0.6906], ["Dy", 0.0727, 0.385, 0.8035], ["O", 0.4994, 0.9945, 0.6412], ["Y", 0.9856, 0.6658, 0.9322], ["O", 0.741, 0.5457, 0.695], ["O", 0.9836, 0.0028, 0.9033], ["O", 0.9965, 0.8875, 0.6942], ["O", 0.5096, 0.9984, 0.9013], ["Y", 0.6608, 0.1452, 0.6742], ["O", 0.7507, 0.5384, 0.843], ["O", 0.8097, 0.9433, 0.7427], ["O", 0.8455, 0.2179, 0.8959], ["Y", 0.1637, 0.7014, 0.8674], ["Y", 0.8, 0.9213, 0.7993], ["O", 0.5026, 0.5073, 0.9638], ["O", 0.3665, 0.3919, 0.7882], ["O", 0.9802, 0.48, 0.8311], ["Dy", 0.8943, 0.1899, 0.7381], ["O", 0.659, 0.3156, 0.6438], ["O", 0.1111, 0.7838, 0.8241], ["Dy", 0.3245, 0.3812, 0.87], ["O", 0.156, 0.3251, 0.643], ["O", 0.9826, 0.1631, 0.6948], ["Y", 0.4752, 0.6511, 0.9323], ["O", 0.9863, 0.5043, 0.6428], ["O", 0.5616, 0.8884, 0.7916], ["O", 0.8721, 0.1746, 0.7893], ["O", 0.3423, 0.6968, 0.8972], ["O", 0.3367, 0.8669, 0.7433], ["O", 0.4072, 0.1018, 0.7895], ["Y", 0.6941, 0.6747, 0.8707], ["Y", 0.3323, 0.8633, 0.6737], ["Dy", 0.561, 0.8765, 0.7398], ["O", 0.2076, 0.126, 0.7399], ["O", 0.6691, 0.3262, 0.9625], ["Y", 0.0021, 0.9033, 0.7425], ["O", 0.3293, 0.6796, 0.963], ["Dy", 0.3138, 0.8619, 0.8011], ["O", 0.017, 0.9593, 0.7903], ["O", 0.6952, 0.675, 0.7959], ["O", 0.3809, 0.2507, 0.8399], ["Dy", 0.6588, 0.1567, 0.7951], ["Y", 0.9111, 0.6299, 0.8046], ["O", 0.1049, 0.3868, 0.75], ["Y", 0.7609, 0.4457, 0.7349], ["Y", 0.2241, 0.1544, 0.8033], ["O", 0.6488, 0.8223, 0.9638], ["Dy", 0.4148, 0.1099, 0.739], ["O", 0.7634, 0.9215, 0.8471], ["O", 0.9746, 0.6621, 0.7529], ["O", 0.6347, 0.2308, 0.8381], ["O", 0.0051, 0.5235, 0.8984], ["Y", 0.5302, 0.3655, 0.6762], ["O", 0.3835, 0.9016, 0.8462], ["O", 0.0061, 0.0142, 0.6413], ["Dy", 0.956, 0.671, 0.6734], ["O", 0.3437, 0.2126, 0.9003], ["Y", 0.1832, 0.6296, 0.7425], ["O", 0.1167, 0.249, 0.8336], ["Y", 0.165, 0.147, 0.9317], ["O", 0.4421, 0.1013, 0.6909], ["O", 0.6568, 0.8147, 0.6419], ["O", 0.8347, 0.6911, 0.6402], ["O", 0.8357, 0.6812, 0.9646], ["O", 0.5061, 0.5115, 0.9], ["Dy", 0.3281, 0.3862, 0.7389], ["O", 0.4699, 0.6051, 0.8443], ["O", 0.5201, 0.3464, 0.7303], ["O", 0.3458, 0.1805, 0.9625], ["O", 0.8279, 0.1559, 0.644], ["O", 0.7326, 0.3942, 0.7835], ["Y", 0.8139, 0.3903, 0.8689], ["O", 0.8505, 0.1828, 0.9616], ["Y", 0.4477, 0.1255, 0.8709], ["Y", 0.8335, 0.9402, 0.6735], ["O", 0.335, 0.6766, 0.6434], ["O", 0.5049, 0.0048, 0.9638], ["O", 0.1547, 0.6343, 0.6945], ["O", 0.6468, 0.1243, 0.7438], ["O", 0.5729, 0.8865, 0.6913], ["Y", 0.1721, 0.1549, 0.6743], ["O", 0.6325, 0.2947, 0.9002], ["O", 0.1399, 0.3027, 0.899], ["O", 0.002, 0.5076, 0.9631], ["O", 0.6505, 0.8106, 0.9037], ["O", 0.5131, 0.509, 0.6419], ["Y", 0.6729, 0.1541, 0.9318], ["O", 0.1652, 0.831, 0.9023], ["O", 0.8475, 0.3316, 0.7051], ["O", 0.0038, 0.0004, 0.9646], ["Dy", 0.8278, 0.8501, 0.9346], ["Y", 0.0458, 0.3943, 0.675], ["Dy", 0.533, 0.8527, 0.8695], ["O", 0.1599, 0.83, 0.9638], ["Dy", 0.9486, 0.12, 0.8712], ["O", 0.2444, 0.625, 0.7923], ["Y", 0.0252, 0.367, 0.9299], ["Dy", 0.3337, 0.8554, 0.9329], ["O", 0.1627, 0.8325, 0.6433], ["Y", 0.5718, 0.3993, 0.8133], ["Dy", 0.4622, 0.6335, 0.7969]]}, "structure_after_r2scan": {"lattice_angstrom": [[9.228, 5.328, 0.0], [-9.228, 5.328, 0.0], [0.0, 0.0, 45.223]], "sites_fractional": [["Si", 0.9961, 0.5002, 0.6061], ["Si", 0.1643, 0.8327, 0.6064], ["Si", 0.0014, 0.0013, 0.6047], ["Si", 0.1654, 0.3315, 0.6066], ["Si", 0.3309, 0.6665, 0.6058], ["Si", 0.3351, 0.1691, 0.6065], ["Si", 0.5031, 0.4999, 0.606], ["Si", 0.6622, 0.8285, 0.6062], ["Si", 0.4984, 0.9973, 0.605], ["Si", 0.6654, 0.3291, 0.6075], ["Si", 0.8322, 0.6725, 0.6061], ["Si", 0.8333, 0.1662, 0.6068], ["C", 0.1645, 0.6659, 0.5925], ["C", 0.3319, 1.0, 0.5927], ["C", 0.1679, 0.1678, 0.5919], ["C", 0.3333, 0.4994, 0.5933], ["C", 0.498, 0.831, 0.5918], ["C", 0.5018, 0.3331, 0.5926], ["C", 0.6653, 0.6663, 0.5915], ["C", 0.8311, 0.9983, 0.5929], ["C", 0.6668, 0.1653, 0.5925], ["C", 0.8298, 0.5006, 0.5934], ["C", 0.0007, 0.8346, 0.5917], ["C", 0.9992, 0.3337, 0.5928], ["Si", 0.1662, 0.6665, 0.5505], ["Si", 0.3326, 1.0, 0.5506], ["Si", 0.1672, 0.167, 0.5503], ["Si", 0.3333, 0.4998, 0.5507], ["Si", 0.4997, 0.8326, 0.5502], ["Si", 0.5007, 0.3333, 0.5506], ["Si", 0.6664, 0.6665, 0.5502], ["Si", 0.8324, 0.9995, 0.5506], ["Si", 0.6669, 0.1667, 0.5505], ["Si", 0.8321, 0.4999, 0.5509], ["Si", 0.0003, 0.8335, 0.5502], ["Si", 0.9997, 0.3333, 0.5507], ["C", 0.1667, 0.5, 0.5365], ["C", 0.3333, 0.8333, 0.5365], ["C", 0.1667, 1.0, 0.5365], ["C", 0.3333, 0.3333, 0.5365], ["C", 0.5, 0.6667, 0.5365], ["C", 0.5, 0.1667, 0.5365], ["C", 0.6667, 0.5, 0.5365], ["C", 0.8333, 0.8333, 0.5365], ["C", 0.6667, 1.0, 0.5365], ["C", 0.8333, 0.3333, 0.5365], ["C", 0.0, 0.6667, 0.5365], ["C", 0.0, 0.1667, 0.5365], ["Si", 0.1667, 0.5, 0.4946], ["Si", 0.3333, 0.8333, 0.4946], ["Si", 0.1667, 1.0, 0.4946], ["Si", 0.3333, 0.3333, 0.4946], ["Si", 0.5, 0.6667, 0.4946], ["Si", 0.5, 0.1667, 0.4946], ["Si", 0.6667, 0.5, 0.4946], ["Si", 0.8333, 0.8333, 0.4946], ["Si", 0.6667, 1.0, 0.4946], ["Si", 0.8333, 0.3333, 0.4946], ["Si", 0.0, 0.6667, 0.4946], ["Si", 0.0, 0.1667, 0.4946], ["C", 0.1667, 0.6667, 0.4807], ["C", 0.3333, 0.0, 0.4807], ["C", 0.1667, 0.1667, 0.4807], ["C", 0.3333, 0.5, 0.4807], ["C", 0.5, 0.8333, 0.4807], ["C", 0.5, 0.3333, 0.4807], ["C", 0.6667, 0.6667, 0.4807], ["C", 0.8333, 0.0, 0.4807], ["C", 0.6667, 0.1667, 0.4807], ["C", 0.8333, 0.5, 0.4807], ["C", 0.0, 0.8333, 0.4807], ["C", 0.0, 0.3333, 0.4807], ["Si", 0.1667, 0.6667, 0.4389], ["Si", 0.3333, 0.0, 0.4389], ["Si", 0.1667, 0.1667, 0.4389], ["Si", 0.3333, 0.5, 0.4389], ["Si", 0.5, 0.8333, 0.4389], ["Si", 0.5, 0.3333, 0.4389], ["Si", 0.6667, 0.6667, 0.4389], ["Si", 0.8333, 0.0, 0.4389], ["Si", 0.6667, 0.1667, 0.4389], ["Si", 0.8333, 0.5, 0.4389], ["Si", 0.0, 0.8333, 0.4389], ["Si", 0.0, 0.3333, 0.4389], ["C", 1.0, 0.5, 0.4252], ["C", 0.1667, 0.8333, 0.4252], ["C", 0.0, 0.0, 0.4252], ["C", 0.1667, 0.3333, 0.4252], ["C", 0.3333, 0.6667, 0.4252], ["C", 0.3333, 0.1667, 0.4252], ["C", 0.5, 0.5, 0.4252], ["C", 0.6667, 0.8333, 0.4252], ["C", 0.5, 1.0, 0.4252], ["C", 0.6667, 0.3333, 0.4252], ["C", 0.8333, 0.6667, 0.4252], ["C", 0.8333, 0.1667, 0.4252], ["Si", 1.0, 0.5, 0.3833], ["Si", 0.1667, 0.8333, 0.3833], ["Si", 0.0, 0.0, 0.3833], ["Si", 0.1667, 0.3333, 0.3833], ["Si", 0.3333, 0.6667, 0.3833], ["Si", 0.3333, 0.1667, 0.3833], ["Si", 0.5, 0.5, 0.3833], ["Si", 0.6667, 0.8333, 0.3833], ["Si", 0.5, 1.0, 0.3833], ["Si", 0.6667, 0.3333, 0.3833], ["Si", 0.8333, 0.6667, 0.3833], ["Si", 0.8333, 0.1667, 0.3833], ["C", 0.1667, 0.6667, 0.3693], ["C", 0.3333, 0.0, 0.3693], ["C", 0.1667, 0.1667, 0.3693], ["C", 0.3333, 0.5, 0.3693], ["C", 0.5, 0.8333, 0.3693], ["C", 0.5, 0.3333, 0.3693], ["C", 0.6667, 0.6667, 0.3693], ["C", 0.8333, 0.0, 0.3693], ["C", 0.6667, 0.1667, 0.3693], ["C", 0.8333, 0.5, 0.3693], ["C", 0.0, 0.8333, 0.3693], ["C", 0.0, 0.3333, 0.3693], ["H", 0.1667, 0.6667, 0.3457], ["H", 0.3333, 0.0, 0.3457], ["H", 0.1667, 0.1667, 0.3457], ["H", 0.3333, 0.5, 0.3457], ["H", 0.5, 0.8333, 0.3457], ["H", 0.5, 0.3333, 0.3457], ["H", 0.6667, 0.6667, 0.3457], ["H", 0.8333, 0.0, 0.3457], ["H", 0.6667, 0.1667, 0.3457], ["H", 0.8333, 0.5, 0.3457], ["H", 0.0, 0.8333, 0.3457], ["H", 0.0, 0.3333, 0.3457], ["Si", 0.0008, 0.5006, 0.9997], ["Si", 0.165, 0.8328, 0.0001], ["Si", 0.0006, 0.9987, 0.0008], ["Si", 0.1684, 0.3323, 0.9986], ["Si", 0.3314, 0.6674, 0.9998], ["Si", 0.3361, 0.1677, 0.9993], ["Si", 0.5017, 0.5003, 0.0004], ["Si", 0.6622, 0.8306, 0.0], ["Si", 0.5007, 0.0003, 0.0004], ["Si", 0.6691, 0.3318, 0.9992], ["Si", 0.8334, 0.668, 0.0007], ["Si", 0.838, 0.1681, 0.9988], ["C", 0.1659, 0.6665, 0.0139], ["C", 0.3335, 0.0002, 0.0134], ["C", 0.1685, 0.167, 0.0134], ["C", 0.3334, 0.5002, 0.0129], ["C", 0.4982, 0.8329, 0.014], ["C", 0.5025, 0.3334, 0.0134], ["C", 0.6664, 0.6667, 0.0142], ["C", 0.8323, 0.9991, 0.0131], ["C", 0.6696, 0.1663, 0.0133], ["C", 0.8336, 0.4997, 0.0133], ["C", 0.0004, 0.8332, 0.0146], ["C", 0.0026, 0.3342, 0.0131], ["Si", 0.1664, 0.6665, 0.0555], ["Si", 0.3331, 0.0, 0.0554], ["Si", 0.1672, 0.1669, 0.0553], ["Si", 0.3329, 0.4998, 0.0552], ["Si", 0.4995, 0.8331, 0.0556], ["Si", 0.5006, 0.3332, 0.0554], ["Si", 0.6666, 0.6667, 0.0557], ["Si", 0.8327, 0.9999, 0.0553], ["Si", 0.6675, 0.1666, 0.0553], ["Si", 0.8332, 0.4997, 0.0553], ["Si", 0.0002, 0.8332, 0.0559], ["Si", 0.0005, 0.3334, 0.0552], ["C", 0.1667, 0.5, 0.0695], ["C", 0.3333, 0.8333, 0.0695], ["C", 0.1667, 1.0, 0.0695], ["C", 0.3333, 0.3333, 0.0695], ["C", 0.5, 0.6667, 0.0695], ["C", 0.5, 0.1667, 0.0695], ["C", 0.6667, 0.5, 0.0695], ["C", 0.8333, 0.8333, 0.0695], ["C", 0.6667, 1.0, 0.0695], ["C", 0.8333, 0.3333, 0.0695], ["C", 0.0, 0.6667, 0.0695], ["C", 0.0, 0.1667, 0.0695], ["Si", 0.1667, 0.5, 0.1114], ["Si", 0.3333, 0.8333, 0.1114], ["Si", 0.1667, 1.0, 0.1114], ["Si", 0.3333, 0.3333, 0.1114], ["Si", 0.5, 0.6667, 0.1114], ["Si", 0.5, 0.1667, 0.1114], ["Si", 0.6667, 0.5, 0.1114], ["Si", 0.8333, 0.8333, 0.1114], ["Si", 0.6667, 1.0, 0.1114], ["Si", 0.8333, 0.3333, 0.1114], ["Si", 0.0, 0.6667, 0.1114], ["Si", 0.0, 0.1667, 0.1114], ["C", 0.1667, 0.6667, 0.1253], ["C", 0.3333, 0.0, 0.1253], ["C", 0.1667, 0.1667, 0.1253], ["C", 0.3333, 0.5, 0.1253], ["C", 0.5, 0.8333, 0.1253], ["C", 0.5, 0.3333, 0.1253], ["C", 0.6667, 0.6667, 0.1253], ["C", 0.8333, 0.0, 0.1253], ["C", 0.6667, 0.1667, 0.1253], ["C", 0.8333, 0.5, 0.1253], ["C", 0.0, 0.8333, 0.1253], ["C", 0.0, 0.3333, 0.1253], ["Si", 0.1667, 0.6667, 0.167], ["Si", 0.3333, 0.0, 0.167], ["Si", 0.1667, 0.1667, 0.167], ["Si", 0.3333, 0.5, 0.167], ["Si", 0.5, 0.8333, 0.167], ["Si", 0.5, 0.3333, 0.167], ["Si", 0.6667, 0.6667, 0.167], ["Si", 0.8333, 0.0, 0.167], ["Si", 0.6667, 0.1667, 0.167], ["Si", 0.8333, 0.5, 0.167], ["Si", 0.0, 0.8333, 0.167], ["Si", 0.0, 0.3333, 0.167], ["C", 1.0, 0.5, 0.1808], ["C", 0.1667, 0.8333, 0.1808], ["C", 0.0, 0.0, 0.1808], ["C", 0.1667, 0.3333, 0.1808], ["C", 0.3333, 0.6667, 0.1808], ["C", 0.3333, 0.1667, 0.1808], ["C", 0.5, 0.5, 0.1808], ["C", 0.6667, 0.8333, 0.1808], ["C", 0.5, 1.0, 0.1808], ["C", 0.6667, 0.3333, 0.1808], ["C", 0.8333, 0.6667, 0.1808], ["C", 0.8333, 0.1667, 0.1808], ["Si", 1.0, 0.5, 0.2227], ["Si", 0.1667, 0.8333, 0.2227], ["Si", 0.0, 0.0, 0.2227], ["Si", 0.1667, 0.3333, 0.2227], ["Si", 0.3333, 0.6667, 0.2227], ["Si", 0.3333, 0.1667, 0.2227], ["Si", 0.5, 0.5, 0.2227], ["Si", 0.6667, 0.8333, 0.2227], ["Si", 0.5, 1.0, 0.2227], ["Si", 0.6667, 0.3333, 0.2227], ["Si", 0.8333, 0.6667, 0.2227], ["Si", 0.8333, 0.1667, 0.2227], ["C", 0.1667, 0.6667, 0.2367], ["C", 0.3333, 0.0, 0.2367], ["C", 0.1667, 0.1667, 0.2367], ["C", 0.3333, 0.5, 0.2367], ["C", 0.5, 0.8333, 0.2367], ["C", 0.5, 0.3333, 0.2367], ["C", 0.6667, 0.6667, 0.2367], ["C", 0.8333, 0.0, 0.2367], ["C", 0.6667, 0.1667, 0.2367], ["C", 0.8333, 0.5, 0.2367], ["C", 0.0, 0.8333, 0.2367], ["C", 0.0, 0.3333, 0.2367], ["H", 0.1667, 0.6667, 0.2603], ["H", 0.3333, 0.0, 0.2603], ["H", 0.1667, 0.1667, 0.2603], ["H", 0.3333, 0.5, 0.2603], ["H", 0.5, 0.8333, 0.2603], ["H", 0.5, 0.3333, 0.2603], ["H", 0.6667, 0.6667, 0.2603], ["H", 0.8333, 0.0, 0.2603], ["H", 0.6667, 0.1667, 0.2603], ["H", 0.8333, 0.5, 0.2603], ["H", 0.0, 0.8333, 0.2603], ["H", 0.0, 0.3333, 0.2603], ["O", 0.1676, 0.3255, 0.9618], ["Dy", 0.4595, 0.6305, 0.6716], ["O", 0.8254, 0.6694, 0.9053], ["Y", 0.5202, 0.3498, 0.9327], ["O", 0.34, 0.1823, 0.6427], ["O", 0.4105, 0.6131, 0.7411], ["O", 0.3372, 0.3829, 0.6914], ["Dy", 0.068, 0.3662, 0.8035], ["O", 0.4962, 0.9879, 0.641], ["Y", 0.9852, 0.6596, 0.9326], ["O", 0.7449, 0.5409, 0.6958], ["O", 0.9825, 0.9955, 0.9037], ["O", 0.0117, 0.8732, 0.6952], ["O", 0.5106, 0.9858, 0.9017], ["Y", 0.6561, 0.1261, 0.6735], ["O", 0.7445, 0.5193, 0.8434], ["O", 0.8065, 0.9228, 0.7435], ["O", 0.8447, 0.2073, 0.8965], ["Y", 0.1637, 0.6897, 0.8682], ["Y", 0.7986, 0.9043, 0.7999], ["O", 0.5033, 0.501, 0.964], ["O", 0.3718, 0.3769, 0.7887], ["O", 0.9724, 0.4571, 0.8308], ["Dy", 0.8879, 0.1685, 0.738], ["O", 0.6583, 0.3098, 0.6442], ["O", 0.1079, 0.7623, 0.8244], ["Dy", 0.3227, 0.3653, 0.8703], ["O", 0.1578, 0.3225, 0.6431], ["O", 0.9716, 0.1368, 0.6944], ["Y", 0.4718, 0.64, 0.9328], ["O", 0.9868, 0.5007, 0.6425], ["O", 0.5592, 0.8685, 0.7922], ["O", 0.8693, 0.1536, 0.7893], ["O", 0.3393, 0.6856, 0.8978], ["O", 0.3336, 0.8499, 0.7459], ["O", 0.4109, 0.0873, 0.7904], ["Y", 0.6904, 0.6602, 0.8711], ["Y", 0.3288, 0.8545, 0.6734], ["Dy", 0.5559, 0.8557, 0.7407], ["O", 0.2097, 0.1113, 0.7456], ["O", 0.6693, 0.3215, 0.9627], ["Y", 0.0023, 0.8853, 0.744], ["O", 0.3291, 0.6738, 0.9632], ["Dy", 0.31, 0.8424, 0.8013], ["O", 0.0136, 0.9353, 0.7915], ["O", 0.6946, 0.659, 0.7962], ["O", 0.3768, 0.2321, 0.8402], ["Dy", 0.6563, 0.1355, 0.7959], ["Y", 0.9063, 0.6122, 0.8053], ["O", 0.1001, 0.3655, 0.7503], ["Y", 0.7615, 0.4352, 0.7354], ["Y", 0.2223, 0.1368, 0.8027], ["O", 0.6475, 0.8184, 0.9638], ["Dy", 0.4172, 0.0951, 0.74], ["O", 0.7623, 0.9086, 0.8474], ["O", 0.973, 0.6446, 0.7541], ["O", 0.6322, 0.212, 0.8389], ["O", 0.0015, 0.5141, 0.8987], ["Y", 0.5317, 0.3572, 0.6766], ["O", 0.38, 0.8872, 0.8464], ["O", 0.0074, 0.0101, 0.6411], ["Dy", 0.9603, 0.6573, 0.6734], ["O", 0.3406, 0.2002, 0.9006], ["Y", 0.1833, 0.6107, 0.7429], ["O", 0.1157, 0.2339, 0.8333], ["Y", 0.1627, 0.1404, 0.9325], ["O", 0.4412, 0.0901, 0.6916], ["O", 0.6531, 0.8134, 0.6427], ["O", 0.8387, 0.6991, 0.6419], ["O", 0.8366, 0.6771, 0.9647], ["O", 0.5029, 0.4986, 0.9002], ["Dy", 0.3264, 0.3693, 0.7399], ["O", 0.4652, 0.5943, 0.8451], ["O", 0.5208, 0.3321, 0.7305], ["O", 0.3436, 0.1761, 0.9628], ["O", 0.8356, 0.1703, 0.6437], ["O", 0.7313, 0.3724, 0.7835], ["Y", 0.811, 0.375, 0.8694], ["O", 0.8501, 0.1784, 0.962], ["Y", 0.4443, 0.1098, 0.8719], ["Y", 0.8404, 0.9032, 0.6726], ["O", 0.3316, 0.6716, 0.6428], ["O", 0.5012, 0.0009, 0.964], ["O", 0.1504, 0.6182, 0.6948], ["O", 0.6414, 0.1002, 0.745], ["O", 0.5461, 0.8621, 0.6922], ["Y", 0.1732, 0.1516, 0.6731], ["O", 0.6289, 0.2817, 0.9005], ["O", 0.1388, 0.2943, 0.899], ["O", 0.0021, 0.5028, 0.9632], ["O", 0.6467, 0.7961, 0.9039], ["O", 0.5137, 0.5042, 0.6425], ["Y", 0.6715, 0.1447, 0.9327], ["O", 0.1667, 0.8233, 0.9022], ["O", 0.8379, 0.3114, 0.7056], ["O", 0.0001, 0.9954, 0.9647], ["Dy", 0.8254, 0.8418, 0.935], ["Y", 0.0258, 0.3701, 0.6733], ["Dy", 0.5308, 0.8392, 0.8698], ["O", 0.1601, 0.8267, 0.9638], ["Dy", 0.9476, 0.1106, 0.8716], ["O", 0.2425, 0.6058, 0.7929], ["Y", 0.024, 0.3596, 0.9305], ["Dy", 0.333, 0.8465, 0.9336], ["O", 0.1601, 0.825, 0.6431], ["Y", 0.5687, 0.3742, 0.8136], ["Dy", 0.4615, 0.616, 0.7978]]}, "definitions": "The barrier for holes is the channel's valence edge less the insulator's, and that for electrons is the insulator's conduction edge less the channel's. By our own rule, the glass's valence edge passes over one filled level for every 20 anions, which in oxides usually puts it 0.2 to 0.7 eV under the highest, and with nitrogen can put it further. Its conduction edge passes over up to as many empty levels that are spread over fewer than ten atoms.", "notes_on_the_results": {"caveats": ["Half or more of this design's stacks partly crystallised, so its mean barriers aren't those of a wholly amorphous insulator."]}, "run_times": ["r²SCAN and HSE06 on the channel's crystal in our DFT code (8 atoms): 8 s on 16 vCPUs (Intel Xeon).", "melt, quench and vibrations of the glass with PET-MAD, 6 runs (100 atoms): 1,323 to 1,391 s each on 4 vCPUs (AMD EPYC, Intel Xeon).", "r²SCAN relaxation of the glass in our DFT code, 6 runs (100 atoms): 88 to 778 s each on 16 vCPUs (AMD EPYC, Intel Xeon).", "levels of the glass in our DFT code, once with HSE06 and twice with dielectric-dependent PBE0, 6 runs (100 atoms): 237 to 447 s each on 16 vCPUs (AMD EPYC, Intel Xeon).", "melt and quench of the insulator on the channel with PET-MAD, 10 runs (275 atoms): 742 to 2,177 s each on 16 vCPUs (AMD EPYC, Intel Xeon).", "r²SCAN relaxation of the stack in our DFT code, 10 runs (371 atoms): 262 to 1,004 s each on 16 vCPUs (AMD EPYC, Intel Xeon)."]}